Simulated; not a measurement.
{"formula": "Sr3Mn2AmO8", "space_group": "Amm2", "property": "band gap", "method": {"name": "HSE06, without phonons or spin–orbit coupling", "program": "dft"}, "notes": ["HSE06 exaggerates a metal's splitting of the spins, and can make a half-metal of one that really has no such gap, or no moments.", "The calculation keeps the crystal's symmetry, so it could miss a gap that needs orbitals or charges to order, or atoms to pair.", "The remaining notes are on the crystal's structure and ground state.", "Nearly all the compounds of Am from which the hull is built are copies of like elements' compounds, so a missing competing phase is likelier than usual.", "A partly filled 5f shell has several states in r²SCAN, and a calculation can end in one that is up to 0.1 eV per atom above the lowest, with another gap and another ranking of the magnetic orders. In our tests against measurement, r²SCAN bound trivalent americium too weakly, by about 0.8 eV for each Am atom, and tetravalent by 0.4. So it can make americium divalent where it really isn't.", "The ground state's moments on americium are the spins alone, without the orbital moments that spin–orbit coupling brings. In trivalent americium, the usual kind, the orbital moment cancels the spin, so americium may really have no moment.", "r²SCAN puts the filled 5f levels of americium too high and the empty ones too low, which can close a gap, and then makes its magnetic order unreliable.", "r²SCAN+U can choose the wrong magnetic order, or give one to a crystal that really has none."], "caution": "Some of these results are doubtful; see the notes after them.", "values": {"band_gap_eV": 0.0, "gap_of_one_spin_eV": 4.35, "sizes_of_the_largest_moments_within_atomic_spheres_μB": {"Am": 5.45, "Mn": 3.08}}, "structure": {"cell": {"a": 5.437, "b": 5.474, "c": 12.268}, "sites": [["Sr", "2a", 0, 0, 0], ["Sr", "2a", 0, 0, 0.2853], ["Sr", "2b", 0.5, 0, 0.4969], ["Mn", "2a", 0, 0, 0.6395], ["Mn", "2b", 0.5, 0, 0.1408], ["Am", "2b", 0.5, 0, 0.7803], ["O", "2a", 0, 0, 0.4839], ["O", "2a", 0, 0, 0.8006], ["O", "2b", 0.5, 0, 0.2993], ["O", "2b", 0.5, 0, 0.9719], ["O", "8f", 0.2557, 0.2459, 0.6448]], "relaxed_in": "r²SCAN+U (U = 1.7 eV on Mn)", "starting_structure": "a guess, made by putting other elements into another crystal's structure, with its cell estimated from like compounds, by learned potentials and a fit to DFT's volumes"}, "ground_state": {"method": "r²SCAN+U", "program": "dft", "energy_above_hull_meV_per_atom": 26, "band_gap_eV": 0.0, "band_gap_with_spin_orbit_eV": 0.0, "magnetic_order": "ferromagnetic", "kind_of_order_is_decided_in_this_method": false}, "notes_on_the_results": {"notes": ["It is a half-metal in HSE06: the minority spin has a gap of 4.35 eV, with the Fermi level about 2.6 eV above the gap's lower edge.", "HSE06's state is the lower of two that were found with the d or f orbitals filled differently, by 6 meV per atom.", "In r²SCAN+U it is a half-metal too.", "The remaining notes are on the crystal's structure and ground state.", "The magnetic order is undecided, since the lowest states are too close to rank with confidence.", "The crystal comes out as a metal with its U, which suits insulators: a U favours moments, and an order of charges or orbitals that would open a gap can be missed."], "on_the_method": {"known_error": "In our tests HSE06 and r²SCAN disagreed on which magnets are half-metals, as on Co₂MnSi and Co₂FeSi, and we have no test of one spin's gap against measurement."}}, "run_times": {"this_property": ["HSE06 single point with band energies, 4 runs (14 atoms, 90 k-points, bands at 13 k-points, spin-polarised): 12 to 34 min each on 16 vCPUs (Intel Xeon), summing to 88 min.", "PBEsol+U single point, 3 runs (14 atoms, 3×3×3 k-mesh, spin-polarised): 17 to 27 s each on 4 vCPUs (Intel Xeon), summing to 64 s.", "PBEsol+U search for the lowest filling of the orbitals (14 atoms, 3×3×3 k-mesh, spin-polarised, light settings): 3.9 min on 4 vCPUs (Intel Xeon).", "Together these used 24 vCPU-hours."]}}